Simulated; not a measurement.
{"material": "amorphous SiO₂/largely crystalline HfO₂ with an oxide layer of 75% Gd and 25% V", "family": "dipole layers between amorphous silica and largely crystalline hafnia", "design": {"dopant": "V", "codopant": "Gd", "share": 75}, "added_cations_1e14_per_cm2": {"Gd": 5.44, "V": 1.81}, "method": "Learned potentials made this structure. NEP89 quenched the two films, and PET-MAD relaxed them, and then, with every mass set to 25 u, melted the middle of the stack at 5000 K, held it at 3200 K for 4.5 ps, cooled it to 1400 K in 9 ps and then to 100 K, and relaxed it. r²SCAN in VASP at 420 eV (PAW, Γ point, dipole correction) then relaxed it for up to 12 steps, towards 0.12 eV/Å. Atoms tagged 0 stayed where the potentials put them, and those tagged 2 moved as one body. A threshold shift is the vacuum step of a blank, which is the same stack with a layer of HfO₂, less this stack's. The learned potential is poor for open 4f shells, so it melted Y in place of Gd, and only the DFT relaxation tells the two apart. There Gd is trivalent, with its 4f electrons held in the core, so their levels are left out of the gap. Our DFT code has no PAW file of Eu, Gd or Yb with 4f in the core, so VASP calculated these cells. The undoped ones are our DFT code's.", "check_against_measurements": "This method missed its check: for six elements, differences between mean shifts were 0.32 V off, where 0.25 was allowed and predicting no change gives 0.44. That supports a large change's direction, and not its size. The other quantities are unchecked. Measured with Gd alone, in other stacks: about −0.35 V from a cap of unknown dose, though +0.11 V without the gate's silicon overlayer (Caraveo-Frescas et al., Applied Physics Letters, 2012). No measured shift was compared for V.", "limits": "There is no silicon channel, gate metal or fixed charge, and the layer was put at the interface by hand. The potentials have no explicit long-range electrostatics. PET-MAD's energies favour large dipoles more than r²SCAN's do, so it probably exaggerates differences between layers. The slab's free faces can set its gap. The melt's height is fixed by an assumed volume for each oxide, which the added thickness mostly repeats.", "note": "This is one small glass. Its step scatters from glass to glass by 0.6 to 1.2 V, depending on the layer, so only the mean of many is a prediction. A state's shares are of its weight inside VASP's PAW spheres, and another division would give other shares.", "zero_of_the_shifts": "The blank only adds HfO₂ to HfO₂, which should shift nothing, yet its vacuum step lies 0.26 ± 0.05 V from that of the stack with no layer, for an unknown cause. So the zero of these shifts is unsure by about that much, and those from the blank were mostly more negative than the measured ones.", "threshold_shift_of_all_cells_V": {"mean": -0.349, "standard_error": 0.066, "cells": 128, "mean_from_the_stack_with_no_layer": -0.084}, "r2SCAN": {"vacuum_step_hafnia_less_silica_eV": -0.583, "slab_gap_eV": 1.935, "highest_filled_state_shares": {"O": 0.94, "Si": 0.0, "Hf": 0.06, "Gd": 0.0, "V": 0.0}, "lowest_empty_state_shares": {"O": 0.18, "Si": 0.0, "Hf": 0.04, "Gd": 0.01, "V": 0.77}, "threshold_shift_V": -0.191, "largest_force_left_eV_per_angstrom": 0.599, "dopants": {"Gd": {"effective_coordination_number": 5.4, "oxygen_bond_angstrom": 2.293, "share_of_its_oxygens_on_Si": 0.38, "share_of_its_oxygens_on_Hf": 0.59}, "V": {"effective_coordination_number": 3.91, "oxygen_bond_angstrom": 1.725, "share_of_its_oxygens_on_Si": 0.12, "share_of_its_oxygens_on_Hf": 0.5}}, "Si_O_Si_bridges": 43, "oxygens_on_one_Si": 10, "O_O_bonds": 0}, "structure_from_the_learned_potentials": {"cell_angstrom": [10.5, 10.5, 30.0], "elements": "O O O O O O Si O O O O Si O Si O O O O O O Si Si O O O Si O O Si Si O O Si O O O Si Si O O O Si O Si O Si O O O O O Si Si Si O O Si Si O Si O Si O Si O O O Si O O O Si O O O Hf O O O Hf Hf Hf O O O Hf Hf O O O O O O O O O O O Hf O O Hf O Hf O Hf O O Hf Hf O O Hf O O Hf Hf Hf O O O O O Hf Hf Hf O O O O O O Hf O O O Hf Hf O O Hf Hf O O Gd O O Gd Gd O Gd O V O O O O V Gd O O O O O O Gd", "tags": "1000110101101101010001000110101111010011010010111001100011011011001000101211222212112122121222211111122121122121211221122221211112122112111222121111111111111111111111", "positions_angstrom": [[0.958, 6.268, 10.833], [0.661, 9.747, 8.466], [6.392, 0.08, 6.202], [7.056, 6.276, 8.091], [0.546, 2.715, 12.481], [6.68, 4.621, 10.211], [3.548, 4.322, 8.713], [6.086, 0.154, 13.322], [1.014, 5.761, 5.844], [1.941, 8.732, 10.602], [6.931, 5.847, 12.797], [2.032, 4.522, 6.142], [3.632, 9.77, 13.465], [6.35, 9.6, 10.223], [0.21, 8.219, 6.348], [8.721, 2.278, 9.788], [8.786, 9.761, 7.191], [3.535, 5.352, 9.93], [6.623, 9.384, 8.616], [3.448, 2.837, 9.361], [7.683, 5.137, 9.022], [5.088, 9.536, 12.78], [4.848, 4.446, 7.744], [6.923, 8.059, 6.266], [3.56, 4.6, 5.491], [10.214, 6.457, 9.803], [4.899, 4.557, 12.032], [0.083, 6.417, 8.255], [1.618, 10.074, 9.753], [8.781, 2.547, 8.216], [7.298, 8.482, 10.936], [3.259, 6.8, 11.999], [0.302, 1.175, 12.166], [5.484, 8.04, 13.38], [0.452, 0.403, 6.088], [2.396, 4.383, 12.235], [10.4, 6.648, 6.645], [6.131, 1.59, 6.769], [2.322, 2.858, 14.467], [9.347, 8.819, 12.549], [1.228, 3.154, 5.694], [1.787, 7.462, 11.586], [7.602, 1.926, 7.328], [0.953, 1.858, 6.655], [9.791, 7.958, 10.065], [5.069, 4.354, 6.137], [8.906, 5.583, 10.052], [4.994, 9.448, 11.117], [0.945, 0.682, 10.765], [2.431, 1.623, 7.264], [10.278, 2.245, 7.709], [1.513, 3.673, 13.366], [8.35, 1.02, 10.666], [3.51, 1.493, 8.456], [5.62, 2.829, 5.817], [5.017, 1.381, 7.922], [6.177, 6.658, 14.006], [6.515, 4.531, 11.876], [8.871, 6.285, 6.158], [3.552, 5.229, 11.547], [0.812, 0.265, 13.391], [7.275, 6.494, 6.5], [7.124, 3.203, 12.527], [8.879, 8.802, 11.031], [2.263, 4.556, 7.754], [8.531, 4.134, 8.084], [6.784, 0.661, 10.608], [10.399, 9.663, 7.021], [6.222, 5.468, 5.745], [3.064, 0.186, 9.266], [9.065, 10.186, 10.178], [7.186, 9.444, 7.081], [8.029, 9.152, 20.155], [4.052, 10.236, 24.497], [5.021, 3.078, 16.163], [7.302, 0.186, 19.201], [9.288, 2.589, 22.495], [7.548, 7.796, 24.451], [7.554, 10.239, 24.5], [5.799, 3.837, 24.079], [5.387, 2.717, 20.266], [7.551, 1.178, 22.974], [2.729, 5.879, 18.482], [7.688, 2.162, 15.987], [4.05, 2.543, 24.446], [2.234, 1.893, 20.307], [4.054, 6.423, 22.974], [9.301, 0.059, 22.686], [5.48, 9.715, 19.57], [4.049, 4.986, 24.505], [9.891, 9.524, 17.308], [2.294, 2.583, 22.494], [0.554, 4.983, 24.509], [9.296, 7.837, 22.494], [5.803, 0.06, 22.682], [1.938, 0.697, 18.841], [2.19, 6.12, 15.705], [6.048, 7.115, 18.478], [9.423, 0.819, 16.641], [7.547, 6.674, 20.825], [8.951, 1.329, 18.604], [5.804, 9.088, 24.072], [5.797, 2.586, 22.491], [2.317, 7.237, 19.862], [7.549, 4.988, 24.509], [7.449, 5.428, 19.167], [7.416, 1.573, 20.751], [0.544, 2.541, 24.45], [9.298, 3.838, 24.084], [5.892, 7.921, 20.378], [5.803, 5.307, 22.69], [6.122, 1.988, 18.449], [7.551, 6.426, 22.979], [0.788, 3.26, 19.573], [0.8, 1.159, 16.447], [2.305, 9.085, 24.072], [0.555, 6.42, 22.977], [10.458, 9.025, 14.203], [5.873, 4.563, 20.003], [2.31, 7.832, 22.487], [7.544, 2.545, 24.452], [4.058, 7.794, 24.445], [9.302, 5.311, 22.697], [9.472, 2.444, 20.282], [4.051, 1.174, 22.972], [1.502, 9.739, 17.678], [0.585, 6.516, 20.819], [4.135, 7.022, 20.768], [0.416, 1.177, 20.96], [0.56, 7.791, 24.444], [0.716, 8.573, 19.337], [2.303, 5.305, 22.687], [9.302, 9.09, 24.077], [3.578, 0.175, 16.751], [6.925, 9.855, 17.338], [0.552, 10.232, 24.503], [9.57, 7.766, 20.216], [4.766, 9.413, 17.568], [8.744, 4.154, 19.732], [2.299, 0.057, 22.683], [0.55, 1.173, 22.977], [2.3, 3.837, 24.08], [4.839, 5.932, 14.634], [5.804, 7.836, 22.487], [7.538, 1.517, 13.777], [4.085, 1.286, 20.93], [8.979, 10.374, 14.897], [8.234, 8.034, 16.775], [4.825, 6.004, 16.87], [0.503, 4.809, 14.023], [1.894, 3.997, 17.96], [1.3, 7.845, 13.084], [6.419, 2.934, 16.956], [4.504, 8.006, 16.246], [10.034, 7.276, 15.368], [8.883, 6.88, 18.541], [1.622, 9.178, 15.511], [0.546, 5.797, 15.471], [3.271, 7.717, 14.381], [3.1, 8.635, 18.519], [9.102, 1.196, 12.133], [6.758, 4.61, 17.323], [7.103, 6.987, 15.288], [3.546, 3.156, 19.292], [0.133, 4.817, 16.748], [2.543, 0.741, 14.892]]}, "structure_after_r2SCAN": {"cell_angstrom": [10.5, 10.5, 30.0], "elements": "O O O O O O Si O O O O Si O Si O O O O O O Si Si O O O Si O O Si Si O O Si O O O Si Si O O O Si O Si O Si O O O O O Si Si Si O O Si Si O Si O Si O Si O O O Si O O O Si O O O Hf O O O Hf Hf Hf O O O Hf Hf O O O O O O O O O O O Hf O O Hf O Hf O Hf O O Hf Hf O O Hf O O Hf Hf Hf O O O O O Hf Hf Hf O O O O O O Hf O O O Hf Hf O O Hf Hf O O Gd O O Gd Gd O Gd O V O O O O V Gd O O O O O O Gd", "tags": "1000110101101101010001000110101111010011010010111001100011011011001000101211222212112122121222211111122121122121211221122221211112122112111222121111111111111111111111", "positions_angstrom": [[0.94, 6.255, 10.806], [0.661, 9.747, 8.466], [6.392, 0.08, 6.202], [7.056, 6.276, 8.091], [0.668, 2.702, 12.464], [6.64, 4.595, 10.139], [3.548, 4.322, 8.713], [6.201, 0.021, 13.227], [1.014, 5.761, 5.844], [1.929, 8.729, 10.564], [6.909, 5.809, 12.683], [2.032, 4.522, 6.142], [3.672, 9.828, 13.356], [6.352, 9.63, 10.2], [0.21, 8.219, 6.348], [8.735, 2.289, 9.786], [8.786, 9.761, 7.191], [3.516, 5.357, 9.92], [6.623, 9.384, 8.616], [3.448, 2.837, 9.361], [7.683, 5.137, 9.022], [5.111, 9.508, 12.676], [4.848, 4.446, 7.744], [6.923, 8.059, 6.266], [3.56, 4.6, 5.491], [10.188, 6.456, 9.795], [4.887, 4.499, 11.974], [0.083, 6.417, 8.255], [1.618, 10.081, 9.738], [8.781, 2.547, 8.216], [7.283, 8.513, 10.94], [3.247, 6.814, 11.937], [0.307, 1.193, 12.131], [5.428, 7.978, 13.208], [0.452, 0.403, 6.088], [2.429, 4.433, 12.313], [10.4, 6.648, 6.645], [6.131, 1.59, 6.769], [2.196, 3.088, 14.649], [9.347, 8.855, 12.526], [1.228, 3.154, 5.694], [1.765, 7.459, 11.535], [7.602, 1.926, 7.328], [0.953, 1.858, 6.655], [9.754, 7.956, 10.051], [5.069, 4.354, 6.137], [8.887, 5.578, 10.066], [4.966, 9.468, 11.023], [0.937, 0.702, 10.724], [2.431, 1.623, 7.264], [10.278, 2.245, 7.709], [1.461, 3.763, 13.389], [8.343, 1.056, 10.692], [3.51, 1.493, 8.456], [5.62, 2.829, 5.817], [5.017, 1.381, 7.922], [6.17, 6.643, 13.885], [6.501, 4.492, 11.793], [8.871, 6.285, 6.158], [3.559, 5.236, 11.536], [0.86, 0.281, 13.332], [7.275, 6.494, 6.5], [7.143, 3.163, 12.391], [8.863, 8.821, 11.02], [2.263, 4.556, 7.754], [8.531, 4.134, 8.084], [6.78, 0.692, 10.579], [10.399, 9.663, 7.021], [6.222, 5.468, 5.745], [3.064, 0.186, 9.266], [9.054, 10.215, 10.191], [7.186, 9.444, 7.081], [8.08, 9.061, 19.767], [4.055, 10.227, 24.179], [5.547, 2.424, 15.385], [7.304, 0.148, 18.981], [9.291, 2.58, 22.177], [7.551, 7.787, 24.133], [7.557, 10.229, 24.181], [5.802, 3.828, 23.761], [5.392, 2.698, 19.926], [7.554, 1.169, 22.656], [2.65, 5.695, 18.2], [8.104, 2.337, 15.964], [4.052, 2.534, 24.128], [2.246, 1.892, 19.989], [4.057, 6.414, 22.655], [9.304, 0.05, 22.367], [5.491, 9.675, 19.366], [4.052, 4.977, 24.187], [9.986, 9.537, 17.086], [2.297, 2.574, 22.176], [0.557, 4.974, 24.191], [9.299, 7.828, 22.176], [5.806, 0.051, 22.364], [2.051, 0.451, 18.776], [2.138, 6.128, 15.533], [6.092, 7.112, 18.203], [9.599, 0.877, 16.514], [7.544, 6.603, 20.505], [8.983, 1.212, 18.426], [5.807, 9.079, 23.753], [5.8, 2.577, 22.173], [2.304, 7.076, 19.561], [7.552, 4.978, 24.191], [7.396, 5.379, 18.822], [7.396, 1.557, 20.46], [0.547, 2.532, 24.132], [9.301, 3.828, 23.766], [5.888, 7.861, 20.105], [5.806, 5.298, 22.371], [6.154, 1.933, 18.128], [7.554, 6.417, 22.661], [0.76, 3.12, 19.104], [0.969, 1.279, 16.409], [2.308, 9.076, 23.754], [0.558, 6.411, 22.659], [10.47, 9.088, 14.14], [5.814, 4.557, 19.677], [2.313, 7.823, 22.169], [7.547, 2.535, 24.134], [4.061, 7.784, 24.127], [9.305, 5.302, 22.379], [9.48, 2.425, 19.983], [4.054, 1.165, 22.654], [1.564, 9.626, 17.504], [0.571, 6.416, 20.532], [4.139, 6.943, 20.452], [0.431, 1.21, 20.66], [0.562, 7.782, 24.126], [0.744, 8.384, 19.009], [2.306, 5.296, 22.369], [9.305, 9.08, 23.759], [3.586, 0.204, 16.617], [6.864, 9.93, 17.1], [0.555, 10.223, 24.184], [9.571, 7.648, 19.909], [4.793, 9.449, 17.376], [8.664, 4.06, 19.32], [2.302, 0.048, 22.365], [0.553, 1.164, 22.658], [2.303, 3.827, 23.761], [4.853, 5.917, 14.563], [5.807, 7.826, 22.169], [7.425, 1.582, 13.831], [4.095, 1.333, 20.629], [9.048, 10.482, 14.796], [8.164, 8.099, 16.61], [4.589, 6.064, 16.824], [0.347, 4.883, 13.845], [1.879, 3.716, 17.387], [1.265, 7.866, 13.015], [6.569, 2.817, 16.639], [4.588, 8.08, 16.029], [10.019, 7.361, 15.263], [8.879, 6.767, 18.254], [1.685, 9.23, 15.372], [0.463, 5.862, 15.309], [3.268, 7.752, 14.251], [3.161, 8.434, 18.214], [9.119, 1.252, 12.142], [6.502, 4.535, 17.0], [7.193, 7.048, 15.043], [3.564, 3.036, 18.837], [0.03, 4.845, 16.553], [2.637, 0.829, 14.767]]}, "run_times": ["melt and quench of 2 cells with the learned potential PET-MAD, 64 runs (166 atoms): 2,123 to 7,068 s each on 4 vCPUs (AMD EPYC, Intel Xeon).", "r²SCAN relaxation in VASP, 128 runs (166 atoms): 1,186 to 7,533 s each on 16 vCPUs (AMD EPYC, Intel Xeon).", "HSE06 single point in VASP, 4 runs (166 atoms): 1,596 to 2,105 s each on 16 vCPUs (AMD EPYC)."]}